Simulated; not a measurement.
{"formula": "MnPt3", "space_group": "P6_3/mmc", "property": "relaxed structure and formation energy", "method": {"name": "r²SCAN", "program": "our DFT code", "known_error": "On magnetic metals in our tests, it missed measured formation enthalpies by 0.08 eV per atom and volumes by 2% on average. Its competing phases and elements may have used any of our builds. Put on one zero, their energies agreed within 0.13 meV per atom in nine of ten, but about one magnetic run in fifty ended in another state."}, "notes": ["A learned potential took the relaxation's first steps, and DFT finished it. No distortion of lower symmetry was looked for, except any that an order of spins or orbitals brings, so the crystal may be unstable against one.", "The values with spin–orbit coupling rest on a further run, with no atom moved and the spins started along c. All the others leave it out. In our tests on six compounds, our DFT code and VASP differed by 0.01 eV per atom on average in the coupling's effect on the formation energy.", "The hull is built from a list of measured and predicted phases of these elements, in the same method. Most of those were relaxed by a learned potential and then loosely by DFT, which in a few left the potential's cell as it was.", "In our tests the cohesive energies of 22 transition metals missed by 0.4 eV per atom on average, and a compound carries its elements' errors in proportion.", "The states at the Fermi level are averaged over about 0.1 eV.", "The formation energy is relative to antiferromagnetic δ-Mn (lower in r²SCAN than its usual form) and fcc Pt.", "r²SCAN can give a metal moments that are too large, or that the real one lacks, and can choose the wrong order."], "structure": {"cell": {"a": 5.529, "c": 4.552}, "sites": [["Mn", "2c", "1/3", "2/3", 0.25], ["Pt", "6h", 0.8336, 0.6672, 0.25]], "relaxed_in": "r²SCAN", "before_relaxation": {"source": "a calculated one from the Alexandria database", "space_group": "P6_3/mmc", "cell": {"a": 5.558, "c": 4.562}, "sites": [["Mn", "2c", "1/3", "2/3", 0.25], ["Pt", "6h", 0.8334, 0.6668, 0.25]]}}, "values": {"formation_energy_eV_per_atom": -0.443, "energy_above_hull_meV_per_atom": 72, "cohesive_energy_eV_per_atom": 5.51, "band_gap_eV": 0.0, "states_at_fermi_level_per_eV_per_atom": 0.83, "unenhanced_sommerfeld_coefficient_mJ_per_K2_per_mol_of_atoms": 1.95, "density_g_per_cm3": 17.65, "volume_Å3_per_atom": 15.06, "magnetic_order": "ferromagnetic", "kind_of_order_is_decided_in_this_method": true, "net_moment_μB_per_formula_unit": 4.82, "formation_energy_with_spin_orbit_eV_per_atom": -0.42, "band_gap_with_spin_orbit_eV": 0.0, "states_at_fermi_level_with_spin_orbit_per_eV_per_atom": 0.84, "dimensions_of_bonding": 3, "is_polar": false, "nearest_neighbours_Å": {"Mn–Pt": 2.76, "Pt–Pt": 2.76}, "neighbours": {"Mn": "12 Pt (6 at 2.76 and 6 at 2.78 Å) [anticuboctahedron]", "Pt": "8 Pt (2 at 2.76, 2 at 2.77 and 4 at 2.78 Å) and 4 Mn (2 at 2.76 and 2 at 2.78 Å) [anticuboctahedron]"}, "shortest_distances_of_other_pairs_Å": {"Mn–Mn": 3.92}, "lowest_mixture_of_other_formulas": [{"formula": "Mn3Pt7", "space_group": "C2/m", "share_of_atoms": 0.625, "formation_energy_eV_per_atom": -0.544, "structure_is_from": "Alexandria"}, {"formula": "MnPt5", "space_group": "Cmmm", "share_of_atoms": 0.375, "formation_energy_eV_per_atom": -0.357, "structure_is_from": "Alexandria"}], "energy_above_that_mixture_meV_per_atom": 31}, "measured": ["Measured on MnPt3 (Pm-3m): net moment 1.01 μB/atom (give or take 0.08, on a bulk sample).", "Measured on MnPt3 (Cu3Au type, Pm-3m): saturation moment per atom 1.03 μB (77 K).", "Measured on MnPt3 (Pm-3m): volume 14.80 Å³/atom (diffraction)."], "notes_on_the_results": {"notes": ["The crystal lies 72 meV per atom above another structure of this formula, a measured one (COD 1523341) in space group Pm-3m. That structure has a formation energy of −0.515 eV per atom and 14.9 Å³ per atom, and is listed with 4 atoms in its primitive cell. On its own mesh of k-points, that structure's gap is zero in r²SCAN.", "The relaxed crystal is itself among the listed phases, one built by analogy with a form of MnPd₃."]}, "run_times": {"relaxation_and_ground_state": ["The learned potential PET-OMat, first guess at the structure, which DFT may not use (8 atoms): 7 s on 4 vCPUs (AMD EPYC).", "Our DFT code, r²SCAN single point, 8 runs (8 atoms, spin-polarised): from 8 s (80 k-points) to 25 s (1,100 k-points) on 4 vCPUs (AMD EPYC), summing to 2.2 min.", "Our DFT code, r²SCAN single point, 6 runs (spin-polarised): from 10 s (16 atoms, 245 k-points, light settings) to 25 s (16 atoms, 550 k-points) on 16 vCPUs (AMD EPYC), summing to 1.7 min.", "Our DFT code, r²SCAN relaxation, 4 runs (spin-polarised): from 10 s (8 atoms, 392 k-points, 5 steps) to 36 s (16 atoms, 550 k-points, 4 steps) on 16 vCPUs (AMD EPYC), summing to 79 s.", "Our DFT code, r²SCAN single point with band energies (8 atoms, 1,100 k-points, bands at 166 k-points, spin-polarised): 15 s on 16 vCPUs (AMD EPYC).", "Our DFT code, r²SCAN single point with density of states (8 atoms, 189 k-points, 1,512-point k-mesh for the density of states, spin-polarised): 25 s on 4 vCPUs (AMD EPYC).", "Our DFT code, r²SCAN+SOC single point with density of states (8 atoms, 189 k-points, 1,512-point k-mesh for the density of states): 24 s on 16 vCPUs (AMD EPYC).", "Together these used 69 vCPU-minutes."]}}